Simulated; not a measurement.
{"formula": "NiAu5Ga4", "space_group": "C2/m", "property": "relaxed structure and formation energy", "method": {"name": "r²SCAN", "program": "dft", "known_error": "On alloys and other crystals with few anions or none in our tests, it missed measured formation enthalpies by 0.05 eV per atom and volumes by 1.5% on average. Its competing phases and elements may have used any of our builds. Put on one zero, their energies agreed within 0.13 meV per atom in nine of ten, but about one magnetic run in fifty ended in another state."}, "notes": ["A learned potential took the relaxation's first steps, and DFT finished it. No distortion of lower symmetry was looked for, except any that an order of spins or orbitals brings, so the crystal may be unstable against one.", "The values with spin–orbit coupling rest on a further run, with no atom moved. All the others leave it out.", "The hull is built from a list of measured and predicted phases of these elements, in the same method. Most of those were relaxed by a learned potential and then loosely by DFT, which in a few left the potential's cell as it was.", "In our tests the cohesive energies of 22 transition metals missed by 0.4 eV per atom on average, and a compound carries its elements' errors in proportion.", "The states at the Fermi level are averaged over about 0.1 eV.", "A label such as Au1 counts that element's sites, in the structure's order.", "The formation energy is relative to ferromagnetic fcc Ni, fcc Au and α-Ga.", "Our list of phases has no other structure of this formula, so none was compared."], "structure": {"cell": {"a": 18.398, "b": 3.538, "c": 5.45, "beta": 100.67}, "sites": [["Ni", "2a", 0, 0, 0], ["Au", "2c", 0, 0, 0.5], ["Au", "4i", 0.2924, 0, 0.8749], ["Au", "4i", 0.3221, 0, 0.3946], ["Ga", "4i", 0.1177, 0, 0.2764], ["Ga", "4i", 0.4313, 0, 0.155]], "relaxed_in": "r²SCAN", "before_relaxation": {"source": "a calculated one from the Alexandria database", "space_group": "C2/m", "cell": {"a": 18.611, "b": 3.602, "c": 5.517, "beta": 100.58}, "sites": [["Ni", "2a", 0, 0, 0], ["Au", "2c", 0, 0, 0.5], ["Au", "4i", 0.2925, 0, 0.8763], ["Au", "4i", 0.3213, 0, 0.3948], ["Ga", "4i", 0.1183, 0, 0.2774], ["Ga", "4i", 0.4311, 0, 0.1545]]}}, "values": {"formation_energy_eV_per_atom": -0.193, "energy_above_hull_meV_per_atom": 30, "cohesive_energy_eV_per_atom": 3.51, "band_gap_eV": 0.0, "states_at_fermi_level_per_eV_per_atom": 0.35, "unenhanced_sommerfeld_coefficient_mJ_per_K2_per_mol_of_atoms": 0.82, "density_g_per_cm3": 12.6, "volume_Å3_per_atom": 17.43, "magnetic_order": "none", "formation_energy_with_spin_orbit_eV_per_atom": -0.2, "band_gap_with_spin_orbit_eV": 0.0, "states_at_fermi_level_with_spin_orbit_per_eV_per_atom": 0.36, "dimensions_of_bonding": 3, "is_polar": false, "nearest_neighbours_Å": {"Ni–Ga": 2.4, "Au–Ga": 2.59}, "neighbours": {"Ni": "6 Ga (2 at 2.40 and 4 at 2.42 Å) and 2 Au at 2.72 Å", "Au1": "6 Ga (2 at 2.67 and 4 at 2.72 Å) and 2 Ni at 2.72 Å", "Au2": "3 Ga (2 at 2.66 and 1 at 2.72 Å) and 6 Au at 2.77 to 2.93 Å", "Au3": "3 Ga (1 at 2.59 and 2 at 2.61 Å) and 4 Au (1 at 2.77, 1 at 2.78 and 2 at 2.93 Å)", "Ga1": "1 Ni at 2.40 Å, 5 Au (2 at 2.61, 2 at 2.66 and 1 at 2.67 Å) and 2 Ga at 2.95 Å", "Ga2": "2 Ni at 2.42 Å, 4 Au (1 at 2.59 and 3 at 2.72 Å) and 2 Ga at 2.95 Å"}, "shortest_distances_of_other_pairs_Å": {"Ni–Ni": 3.54}, "lowest_mixture_of_other_formulas": [{"formula": "Au3Ga2", "space_group": "Pnma", "share_of_atoms": 0.625, "formation_energy_eV_per_atom": -0.187, "structure_is_from": "Alexandria"}, {"formula": "Ni2Ga3", "space_group": "P-3m1", "share_of_atoms": 0.25, "formation_energy_eV_per_atom": -0.426, "structure_is_from": "the Materials Project"}, {"formula": "Au", "share_of_atoms": 0.125}], "energy_above_that_mixture_meV_per_atom": 30}, "notes_on_the_results": {"notes": ["No lower state came from starting with parallel or opposed spins."]}, "run_times": {"relaxation_and_ground_state": ["The learned potential PET-OMat, first guess at the structure, which DFT may not use (10 atoms): 11 s on 4 vCPUs (AMD EPYC).", "r²SCAN single point, 5 runs (10 atoms): from 15 s (60 k-points, spin-polarised) to 16 s (200 k-points, light settings) on 4 vCPUs (AMD EPYC), summing to 76 s.", "r²SCAN single point, 8 runs: from 10 s (10 atoms, 200 k-points, spin-polarised, light settings) to 30 s (20 atoms, 100 k-points, spin-polarised, light settings) on 16 vCPUs (AMD EPYC), summing to 2.4 min.", "r²SCAN relaxation, 2 runs (10 atoms, 5 steps): 13 s (225 k-points) and 23 s (560 k-points) on 16 vCPUs (AMD EPYC).", "r²SCAN single point with band energies (10 atoms, 288 k-points, bands at 341 k-points): 25 s on 16 vCPUs (AMD EPYC).", "r²SCAN single point with density of states (10 atoms, 120 k-points, 960-point k-mesh for the density of states): 14 s on 16 vCPUs (AMD EPYC).", "r²SCAN+SOC single point with density of states (10 atoms, 120 k-points, 960-point k-mesh for the density of states): 58 s on 16 vCPUs (AMD EPYC).", "Together these used 80 vCPU-minutes."]}}